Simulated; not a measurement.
{"formula": "Y2Mn17C2", "space_group": "P1", "property": "magnetic ground state among collinear orders", "method": {"name": "r²SCAN", "program": "dft", "known_error": "On metals of V to Ni other than oxides and halides in our tests, it told rightly whether a magnet has a net moment or is an antiferromagnet in 82 of 96, made strong magnets' net moments 14% too large on average, and gave moments to 13 of 22 that have no magnetic order. Its competing phases and elements may have used any of our builds. Put on one zero, their energies agreed within 0.13 meV per atom in nine of ten, but about one magnetic run in fifty ended in another state."}, "notes": ["The moments are spins alone, and a site's is that within a sphere whose radius is about 0.4 of its atom's shortest bond.", "A label such as Y1 counts that element's sites, in the structure's order.", "The polarisation is averaged over about 0.1 eV.", "Moments that are too large can reverse the polarisation's sign, as they do in iron.", "In our tests r²SCAN made most magnetic metals' net moments too large, a few by over half. A weak moment can be several times too large, and even a large one may not be real.", "r²SCAN's large moments on Mn made several metals' volumes over 5% too large in our tests."], "caution": "Some of these results are doubtful; see the notes after them.", "structure": {"cell": {"a": 6.783, "b": 6.786, "c": 6.827, "alpha": 82.88, "beta": 82.93, "gamma": 82.55}, "sites": [["Y", "1a", 0, 0, 0], ["Y", "1a", 0.3266, 0.3244, 0.3114], ["Mn", "1a", 0.0194, 0.0067, 0.5147], ["Mn", "1a", 0.0204, 0.5198, 0.996], ["Mn", "1a", 0.1748, 0.6512, 0.648], ["Mn", "1a", 0.3161, 0.3016, 0.8183], ["Mn", "1a", 0.3192, 0.8062, 0.3128], ["Mn", "1a", 0.3802, 0.6747, 0.9441], ["Mn", "1a", 0.3828, 0.9483, 0.6593], ["Mn", "1a", 0.5382, 0.9986, 0.0006], ["Mn", "1a", 0.5694, 0.5534, 0.573], ["Mn", "1a", 0.6558, 0.9527, 0.378], ["Mn", "1a", 0.6598, 0.3812, 0.9552], ["Mn", "1a", 0.6683, 0.6493, 0.1711], ["Mn", "1a", 0.6756, 0.1629, 0.6646], ["Mn", "1a", 0.7674, 0.7533, 0.7457], ["Mn", "1a", 0.8239, 0.3013, 0.3194], ["Mn", "1a", 0.9486, 0.6658, 0.3706], ["Mn", "1a", 0.9675, 0.362, 0.6593], ["C", "1a", 0.1665, 0.6631, 0.1525], ["C", "1a", 0.6666, 0.1601, 0.1637]], "relaxed_in": "r²SCAN", "starting_structure": "a calculated one from the Alexandria database"}, "values": {"magnetic_order": "ferrimagnetic", "kind_of_order_is_decided_in_this_method": true, "net_moment_μB_per_formula_unit": 3.29, "magnetisation_T": 0.12, "site_moments_μB": {"Y1": 0.03, "Mn12": -3.5, "Mn3": -3.29, "Mn13": -3.24, "Mn17": 3.56, "Mn7": 3.52, "Mn14": -3.58, "Mn9": 3.64, "Mn1": -3.6, "Mn4": -3.79, "Mn2": 2.85, "Mn5": 3.02, "Mn15": 2.97, "Mn8": 2.95, "Mn16": 2.69, "Mn6": -2.37, "Mn11": 2.63, "Mn10": -2.36, "C1": -0.11, "C2": -0.1}, "spin_polarisation_at_fermi_level_percent": 1, "list_of_orders": [{"order": "the ground state's order (spins opposed in all of the Mn–Mn pairs at 2.51 Å, 3/4 at 2.55 Å, 69% at 2.60 Å, all at 2.70 Å and half at 2.73 Å)", "energy_meV_per_magnetic_atom": -305}, {"order": "spins opposed in all of the Mn–Mn pairs at 2.51 Å, half at 2.55 Å, 77% at 2.60 Å, all at 2.70 Å and half at 2.73 Å", "energy_meV_per_magnetic_atom": -287}, {"order": "spins opposed in none of the Mn–Mn pairs at 2.51 Å, half at 2.55 Å, 62% at 2.60 Å, all at 2.70 Å and all at 2.73 Å", "energy_meV_per_magnetic_atom": -278}, {"order": "spins opposed in all of the Mn–Mn pairs at 2.51 Å, 3/4 at 2.55 Å, 62% at 2.60 Å, half at 2.70 Å and half at 2.73 Å", "energy_meV_per_magnetic_atom": -273}, {"order": "parallel spins", "energy_meV_per_magnetic_atom": 0}]}, "ground_state": {"method": "r²SCAN", "program": "dft", "energy_above_hull_meV_per_atom": 29}, "notes_on_the_results": {"notes": ["By their coarse meshes of k-points, the list's energies can be several meV off.", "The crystal's relaxation began in space group C2/m with 21 atoms in the primitive cell, and didn't keep that symmetry.", "Spins are opposed in all of the Mn11–Mn12 pairs at 2.49 Å and in all of the Mn12–Mn16 pairs at 2.49 Å.", "This is the lowest state found from 120 collinear starts. The list's distances and energies, per Mn, are from rougher runs with fewer k-points, on one structure close to the final one. With the two compared states relaxed and with the full k-points, this state lies 64 meV per Mn below the state that parallel spins led to. Some spins of a parallel start turned over by themselves, so there is no relaxed parallel state to compare with. The list leaves out further states, from −260 up.", "By our own fit to the orders' energies, the couplings compete. So a non-collinear order, which this search leaves out, is likely to be lower."]}}